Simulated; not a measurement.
{"material": "amorphous SiO₂/largely crystalline HfO₂ with an oxide layer of 75% La and 25% Sm", "family": "dipole layers between amorphous silica and largely crystalline hafnia", "design": {"dopant": "La", "codopant": "Sm", "share": 25}, "added_cations_1e14_per_cm2": {"La": 5.44, "Sm": 1.81}, "method": "Learned potentials made this structure. NEP89 quenched the two films, and PET-MAD relaxed them, and then, with every mass set to 25 u, melted the middle of the stack at 5000 K, held it at 3200 K for 4.5 ps, cooled it to 1400 K in 9 ps and then to 100 K, and relaxed it. r²SCAN in our DFT code at 500 eV (PAW, Γ point, dipole correction) then relaxed it for up to 12 steps, towards 0.12 eV/Å. Atoms tagged 0 stayed where the potentials put them, and those tagged 2 moved as one body. The undoped stacks' and crystalline oxides' values were calculated beforehand in our DFT code, with the same PAW files. A threshold shift is the vacuum step of a blank, which is the same stack with a layer of HfO₂, less this stack's. The learned potential is poor for open 4f shells, so it melted Y in place of Sm, and only the DFT relaxation tells the two apart. There Sm is trivalent, with its 4f electrons held in the core, so their levels are left out of the gap.", "check_against_measurements": "This method missed its check: for six elements, differences between mean shifts were 0.32 V off, where 0.25 was allowed and predicting no change gives 0.44. That supports a large change's direction, and not its size. The other quantities are unchecked. No measured shift was compared for Sm.", "limits": "There is no silicon channel, gate metal or fixed charge, and the layer was put at the interface by hand. The potentials have no explicit long-range electrostatics. PET-MAD's energies favour large dipoles more than r²SCAN's do, so it probably exaggerates differences between layers. The slab's free faces can set its gap. The melt's height is fixed by an assumed volume for each oxide, which the added thickness mostly repeats.", "note": "This is one small glass. Its step scatters from glass to glass by 0.6 to 1.2 V, depending on the layer, so only the mean of many is a prediction. A state's shares are as our DFT code divides it among the atoms, and another division would give other shares.", "caution": "Some of these results are doubtful; see the notes after them.", "zero_of_the_shifts": "The blank only adds HfO₂ to HfO₂, which should shift nothing, yet its vacuum step lies 0.26 ± 0.05 V from that of the stack with no layer, for an unknown cause. So the zero of these shifts is unsure by about that much, and those from the blank were mostly more negative than the measured ones.", "threshold_shift_of_all_cells_V": {"mean": -0.629, "standard_error": 0.072, "cells": 127, "mean_from_the_stack_with_no_layer": -0.373}, "r2SCAN": {"vacuum_step_hafnia_less_silica_eV": 0.139, "slab_gap_eV": 3.546, "highest_filled_state_shares": {"O": 0.95, "Si": 0.0, "Hf": 0.04, "La": 0.0, "Sm": 0.0}, "lowest_empty_state_shares": {"O": 0.58, "Si": 0.12, "Hf": 0.01, "La": 0.19, "Sm": 0.1}, "threshold_shift_V": -1.784, "largest_force_left_eV_per_angstrom": 0.109, "dopants": {"La": {"effective_coordination_number": 5.17, "oxygen_bond_angstrom": 2.428, "share_of_its_oxygens_on_Si": 0.33, "share_of_its_oxygens_on_Hf": 0.67}, "Sm": {"effective_coordination_number": 5.09, "oxygen_bond_angstrom": 2.3, "share_of_its_oxygens_on_Si": 0.78, "share_of_its_oxygens_on_Hf": 0.33}}, "Si_O_Si_bridges": 42, "oxygens_on_one_Si": 12, "O_O_bonds": 0}, "structure_from_the_learned_potentials": {"cell_angstrom": [10.5, 10.5, 30.0], "elements": "O O O O O O Si Si Si O O O Si O Si Si Si Si O O O O O Si O O O Si O O Si O O O Si O O O Si O O Si O O O O O Si Si O Si O O O O O Si O O Si O Si O Si Si Si O O Si O O O O Hf Hf O Hf Hf O O Hf O O O Hf O O O O O O O Hf O Hf O O O O O Hf Hf O O O Hf Hf Hf O Hf O Hf O O O Hf O Hf O O O O O Hf O O O O O Hf O O Hf O Hf O O O Hf O O Hf Hf O O O La Sm La La O O O O O Sm O O La O O La O La", "tags": "11001100000011010001100001110101101101101100000100001011100001010101011112222112122221212122212121222122211211112112121221211112221211111111221211111111111111111111", "positions_angstrom": [[8.689, 4.07, 11.989], [2.905, 5.584, 10.937], [2.245, 6.961, 6.178], [9.739, 0.756, 5.392], [0.838, 1.237, 11.335], [7.05, 9.8, 10.319], [4.377, 3.445, 6.96], [8.325, 4.834, 6.74], [2.793, 5.748, 7.107], [3.972, 4.904, 6.328], [1.731, 2.239, 9.03], [9.006, 8.667, 5.72], [4.557, 1.917, 11.756], [4.726, 8.915, 12.998], [6.05, 4.673, 8.968], [7.423, 1.021, 15.192], [5.438, 9.182, 6.796], [8.047, 7.608, 6.517], [8.058, 1.578, 7.163], [2.524, 4.801, 13.522], [3.941, 7.92, 10.648], [2.16, 9.079, 7.929], [0.265, 2.458, 6.968], [9.608, 6.411, 8.751], [4.755, 3.789, 8.52], [7.17, 3.903, 9.894], [2.466, 9.77, 11.896], [0.91, 10.089, 11.521], [3.973, 8.956, 6.121], [8.964, 3.299, 16.83], [6.451, 1.424, 7.04], [8.19, 0.645, 16.599], [0.462, 5.813, 12.252], [10.213, 9.863, 7.599], [10.004, 4.84, 11.33], [0.582, 3.689, 10.898], [1.187, 9.284, 5.522], [5.43, 5.907, 9.818], [2.137, 5.84, 12.367], [9.506, 5.06, 7.853], [9.44, 5.911, 10.266], [1.566, 4.396, 14.834], [5.422, 9.258, 8.439], [1.712, 4.614, 7.579], [3.032, 2.526, 6.846], [6.487, 8.022, 6.39], [5.645, 2.652, 6.328], [3.895, 6.461, 9.937], [9.346, 2.083, 6.302], [3.34, 6.514, 8.419], [2.411, 8.58, 6.393], [6.914, 4.845, 7.587], [7.789, 10.42, 14.07], [8.411, 7.38, 8.126], [0.568, 9.432, 10.083], [7.811, 2.462, 14.605], [1.639, 2.463, 10.619], [0.404, 7.352, 8.522], [8.251, 6.157, 5.803], [1.647, 2.975, 7.601], [6.047, 0.08, 6.237], [3.461, 8.499, 12.092], [5.942, 1.275, 8.573], [7.304, 3.177, 11.336], [10.173, 9.781, 5.978], [5.858, 10.436, 9.477], [8.738, 3.546, 5.819], [4.928, 0.628, 10.722], [0.667, 8.96, 8.543], [5.687, 3.125, 11.736], [10.378, 9.842, 12.714], [4.768, 1.149, 13.161], [5.717, 8.963, 16.266], [2.088, 4.449, 23.076], [9.085, 4.443, 23.082], [0.336, 0.308, 22.784], [0.341, 7.033, 24.177], [7.067, 5.434, 19.59], [9.192, 9.631, 20.9], [7.339, 5.558, 22.797], [0.503, 10.25, 19.92], [7.339, 0.309, 22.791], [5.59, 5.889, 24.608], [0.32, 3.029, 22.593], [3.837, 1.78, 24.177], [8.833, 4.062, 20.9], [2.086, 0.64, 24.594], [7.918, 5.699, 17.695], [5.585, 3.077, 24.561], [4.283, 3.575, 18.143], [2.096, 8.333, 24.54], [3.855, 8.282, 22.589], [0.332, 1.781, 24.176], [0.517, 3.117, 18.348], [3.846, 7.035, 24.176], [7.605, 0.836, 19.171], [9.092, 8.33, 24.554], [0.239, 0.38, 17.879], [2.092, 5.893, 24.6], [2.079, 3.079, 24.543], [5.591, 9.694, 23.072], [3.842, 5.584, 17.543], [9.088, 0.635, 24.602], [3.84, 0.309, 22.782], [5.596, 8.331, 24.552], [7.16, 2.38, 20.542], [6.689, 7.203, 16.805], [5.591, 4.444, 23.085], [5.61, 6.347, 18.572], [0.241, 3.565, 20.359], [0.218, 5.467, 19.527], [6.465, 10.392, 17.651], [5.582, 0.634, 24.6], [2.469, 10.246, 18.73], [2.033, 4.272, 21.056], [7.335, 1.781, 24.184], [7.211, 8.668, 18.374], [9.087, 9.694, 23.075], [5.265, 1.886, 20.6], [9.094, 5.887, 24.606], [3.845, 3.03, 22.596], [2.747, 1.99, 19.902], [3.843, 5.557, 22.792], [3.915, 0.278, 20.185], [8.036, 7.115, 15.373], [5.609, 9.616, 20.864], [5.768, 4.394, 20.891], [9.078, 3.078, 24.56], [7.333, 3.028, 22.599], [2.089, 9.698, 23.069], [7.229, 3.412, 18.871], [0.337, 5.555, 22.791], [3.891, 3.654, 20.239], [2.454, 4.365, 16.227], [9.335, 1.758, 18.072], [5.897, 1.107, 15.828], [2.152, 9.788, 21.023], [3.334, 5.522, 19.475], [7.464, 8.793, 20.409], [7.95, 6.934, 20.394], [0.335, 8.28, 22.591], [7.343, 7.034, 24.183], [1.65, 8.964, 17.282], [7.345, 8.279, 22.594], [3.106, 2.527, 11.318], [0.247, 8.37, 16.052], [6.735, 3.755, 16.56], [6.546, 10.3, 12.275], [2.515, 1.877, 17.501], [1.699, 6.878, 20.4], [2.652, 10.3, 16.014], [9.935, 1.638, 20.102], [2.675, 7.25, 17.445], [0.431, 5.558, 15.02], [4.781, 0.511, 18.353], [4.418, 10.134, 14.913], [0.563, 8.442, 19.055], [0.873, 2.956, 14.49], [9.871, 7.695, 14.276], [2.506, 7.365, 12.816], [7.847, 1.704, 11.681], [9.729, 1.808, 13.332], [5.418, 5.715, 16.149], [10.203, 5.255, 17.291]]}, "structure_after_r2SCAN": {"cell_angstrom": [10.5, 10.5, 30.0], "elements": "O O O O O O Si Si Si O O O Si O Si Si Si Si O O O O O Si O O O Si O O Si O O O Si O O O Si O O Si O O O O O Si Si O Si O O O O O Si O O Si O Si O Si Si Si O O Si O O O O Hf Hf O Hf Hf O O Hf O O O Hf O O O O O O O Hf O Hf O O O O O Hf Hf O O O Hf Hf Hf O Hf O Hf O O O Hf O Hf O O O O O Hf O O O O O Hf O O Hf O Hf O O O Hf O O Hf Hf O O O La Sm La La O O O O O Sm O O La O O La O La", "tags": "11001100000011010001100001110101101101101100000100001011100001010101011112222112122221212122212121222122211211112112121221211112221211111111221211111111111111111111", "positions_angstrom": [[8.666, 4.093, 11.973], [2.916, 5.579, 10.929], [2.245, 6.961, 6.178], [9.739, 0.756, 5.392], [0.794, 1.247, 11.338], [7.051, 9.813, 10.312], [4.377, 3.445, 6.96], [8.325, 4.834, 6.74], [2.793, 5.748, 7.107], [3.972, 4.904, 6.328], [1.731, 2.239, 9.03], [9.006, 8.667, 5.72], [4.54, 1.932, 11.714], [4.657, 8.91, 12.986], [6.05, 4.673, 8.968], [7.25, 1.305, 15.183], [5.438, 9.182, 6.796], [8.047, 7.608, 6.517], [8.058, 1.578, 7.163], [2.501, 4.825, 13.514], [3.905, 7.939, 10.623], [2.16, 9.079, 7.929], [0.265, 2.458, 6.968], [9.608, 6.411, 8.751], [4.755, 3.789, 8.52], [7.174, 3.899, 9.874], [2.409, 9.782, 11.898], [0.854, 10.103, 11.522], [3.973, 8.956, 6.121], [9.073, 3.615, 16.681], [6.451, 1.424, 7.04], [7.956, 1.124, 16.664], [0.462, 5.822, 12.18], [10.213, 9.863, 7.599], [9.984, 4.842, 11.312], [0.549, 3.697, 10.84], [1.187, 9.284, 5.522], [5.43, 5.915, 9.808], [2.118, 5.845, 12.347], [9.506, 5.06, 7.853], [9.4, 5.912, 10.251], [1.477, 4.455, 14.792], [5.422, 9.258, 8.439], [1.712, 4.614, 7.579], [3.032, 2.526, 6.846], [6.487, 8.022, 6.39], [5.645, 2.652, 6.328], [3.893, 6.468, 9.939], [9.346, 2.083, 6.302], [3.34, 6.514, 8.419], [2.411, 8.58, 6.393], [6.914, 4.845, 7.587], [7.825, 10.659, 14.189], [8.411, 7.38, 8.126], [0.548, 9.44, 10.074], [7.634, 2.708, 14.508], [1.605, 2.465, 10.621], [0.404, 7.352, 8.522], [8.251, 6.157, 5.803], [1.647, 2.975, 7.601], [6.047, 0.08, 6.237], [3.407, 8.509, 12.068], [5.942, 1.275, 8.573], [7.295, 3.181, 11.328], [10.173, 9.781, 5.978], [5.85, 10.44, 9.484], [8.738, 3.546, 5.819], [4.902, 0.63, 10.696], [0.667, 8.96, 8.543], [5.668, 3.142, 11.682], [10.304, 9.828, 12.693], [4.733, 1.184, 13.118], [5.606, 9.137, 16.274], [2.014, 4.702, 23.042], [9.011, 4.696, 23.048], [0.262, 0.56, 22.75], [0.267, 7.285, 24.143], [7.21, 5.634, 19.629], [9.116, 9.899, 20.898], [7.265, 5.811, 22.763], [0.354, 10.533, 19.931], [7.265, 0.562, 22.757], [5.516, 6.142, 24.574], [0.246, 3.282, 22.559], [3.763, 2.032, 24.143], [8.734, 4.449, 20.866], [2.012, 0.892, 24.56], [7.976, 5.954, 17.689], [5.511, 3.33, 24.528], [4.132, 3.819, 18.18], [2.022, 8.585, 24.506], [3.781, 8.534, 22.555], [0.258, 2.034, 24.142], [0.435, 3.368, 18.406], [3.772, 7.287, 24.142], [7.388, 0.861, 19.293], [9.018, 8.582, 24.52], [0.015, 0.643, 17.949], [2.018, 6.145, 24.566], [2.006, 3.332, 24.509], [5.518, 9.947, 23.038], [3.879, 5.814, 17.674], [9.014, 0.887, 24.568], [3.767, 0.562, 22.748], [5.522, 8.584, 24.518], [7.092, 2.546, 20.538], [6.649, 7.427, 16.823], [5.517, 4.696, 23.051], [5.655, 6.474, 18.566], [0.155, 3.869, 20.369], [0.187, 5.75, 19.541], [6.326, 10.634, 17.636], [5.509, 0.887, 24.566], [2.321, 10.464, 18.693], [1.971, 4.516, 21.024], [7.261, 2.033, 24.15], [7.11, 8.899, 18.32], [9.013, 9.946, 23.041], [5.178, 2.096, 20.56], [9.02, 6.14, 24.572], [3.771, 3.283, 22.562], [2.646, 2.21, 19.912], [3.769, 5.809, 22.758], [3.803, 0.499, 20.158], [7.879, 7.288, 15.256], [5.473, 9.836, 20.839], [5.795, 4.559, 20.801], [9.005, 3.33, 24.526], [7.259, 3.28, 22.565], [2.015, 9.951, 23.035], [7.405, 3.472, 18.781], [0.264, 5.808, 22.757], [3.842, 3.873, 20.257], [2.263, 4.47, 16.227], [9.196, 2.155, 18.092], [5.716, 1.26, 15.74], [2.054, 10.024, 20.99], [3.4, 5.834, 19.602], [7.359, 9.133, 20.346], [7.882, 7.26, 20.319], [0.261, 8.533, 22.557], [7.27, 7.287, 24.15], [1.488, 9.099, 17.35], [7.271, 8.531, 22.56], [3.077, 2.538, 11.3], [0.092, 8.195, 16.245], [6.871, 4.105, 16.455], [6.543, 10.238, 12.358], [2.378, 2.092, 17.525], [1.67, 7.177, 20.467], [2.33, 10.402, 15.976], [9.651, 1.992, 20.143], [2.57, 7.428, 17.531], [0.34, 5.625, 14.872], [4.62, 0.73, 18.294], [4.19, 10.22, 14.916], [0.445, 8.697, 19.125], [0.823, 3.008, 14.396], [9.815, 7.745, 14.3], [2.457, 7.376, 12.777], [7.833, 1.716, 11.67], [9.662, 1.841, 13.392], [5.362, 5.958, 16.163], [10.327, 5.605, 17.277]]}, "notes_on_the_results": {"known_limit": "Where our DFT code holds a lanthanide's 4f shell in the core, it uses pslibrary's PAW files with an added f projector. That projector was set by agreement with VASP, so a repeat in VASP isn't wholly independent. "}, "run_times": ["melt and quench of 2 cells with the learned potential PET-MAD, 64 runs (164 atoms): 2,258 to 6,462 s each on 4 vCPUs (AMD EPYC, Intel Xeon).", "r²SCAN relaxation in our DFT code, 128 runs (164 atoms): 135 to 974 s each on 16 vCPUs (AMD EPYC, Intel Xeon).", "HSE06 single point in our DFT code, 4 runs (164 atoms): 419 to 680 s each on 16 vCPUs (AMD EPYC, Intel Xeon)."]}